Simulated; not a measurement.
{"formula": "C4H8F4MoN2O4Zn", "space_group": "P3_121", "property": "electric field gradients and quadrupole couplings", "method": {"name": "r²SCAN+rVV10", "program": "dft", "known_error": "In our tests on 74 crystals, 83 quadrupole couplings of various elements lay typically 10% from the measured ones, and within 25% four times in five, though small ones can be far off."}, "notes": ["The gradients are for atoms at rest. Vzz is the tensor's principal value of largest size. A coupling is the size of eQVzz/h, for the isotope's tabulated quadrupole moment Q (Stone, IAEA, INDC(NDS)-0833, 2021). A site's number counts its element's sites in the structure's order.", "Our tests had no ²H, and no ¹⁴N in a molecule. Where water or a CH₃, NH₃ or NH₄ group turns, a measured coupling is an average, and can be far smaller.", "The remaining notes are on the crystal's structure and ground state.", "The gap in r²SCAN+rVV10 is typically 20 to 30% too narrow, by our tests."], "caution": "Some of these results are doubtful; see the notes after them.", "structure": {"cell": {"a": 7.169, "c": 16.018}, "sites": [["N", "3a", 0.0737, 0, "1/3"], ["N", "3a", 0.4623, 0, "1/3"], ["H", "6c", 0.0534, 0.3669, 0.4062], ["H", "6c", 0.0396, 0.8896, 0.4555], ["H", "6c", 0.1063, 0.4958, 0.7888], ["H", "6c", 0.1638, 0.5361, 0.9401], ["Zn", "3a", 0.7689, 0, "1/3"], ["Mo", "3b", 0.4612, 0, "5/6"], ["C", "6c", 0.0587, 0.3944, 0.734], ["C", "6c", 0.0593, 0.2009, 0.7341], ["O", "6c", 0.103, 0.3815, 0.9334], ["O", "6c", 0.1665, 0.6915, 0.1131], ["F", "6c", 0.1556, 0.8433, 0.7805], ["F", "6c", 0.1933, 0.5082, 0.2577]], "relaxed_in": "r²SCAN+rVV10", "starting_structure": "a measured one from the Crystallography Open Database"}, "values": {"sites": {"N1": {"Vzz_1e21_V_per_m2": -7.83, "asymmetry": 0.49, "Vzz_axis": "at right angles to c", "isotope": "14N", "quadrupole_coupling_size_MHz": 3.87, "highest_NQR_line_MHz": 3.37}, "N2": {"Vzz_1e21_V_per_m2": -8.1, "asymmetry": 0.49, "Vzz_axis": "at right angles to c", "isotope": "14N", "quadrupole_coupling_size_MHz": 4.0, "highest_NQR_line_MHz": 3.49}, "H1": {"Vzz_1e21_V_per_m2": 3.45, "asymmetry": 0.14, "isotope": "2H", "quadrupole_coupling_size_MHz": 0.238, "highest_NQR_line_MHz": 0.187}, "H2": {"Vzz_1e21_V_per_m2": 2.7, "asymmetry": 0.06, "isotope": "2H", "quadrupole_coupling_size_MHz": 0.186, "highest_NQR_line_MHz": 0.142}, "H3": {"Vzz_1e21_V_per_m2": 2.82, "asymmetry": 0.05, "isotope": "2H", "quadrupole_coupling_size_MHz": 0.195, "highest_NQR_line_MHz": 0.149}, "H4": {"Vzz_1e21_V_per_m2": 3.71, "asymmetry": 0.13, "isotope": "2H", "quadrupole_coupling_size_MHz": 0.256, "highest_NQR_line_MHz": 0.201}, "Zn": {"Vzz_1e21_V_per_m2": 3.15, "asymmetry": 0.83, "isotope": "67Zn", "quadrupole_coupling_size_MHz": 9.31, "highest_NQR_line_MHz": 2.53}, "Mo": {"Vzz_1e21_V_per_m2": 10.0, "asymmetry": 0.99, "isotope": "95Mo", "quadrupole_coupling_size_MHz": 5.33, "highest_NQR_line_MHz": 1.41}, "C1": {"Vzz_1e21_V_per_m2": 3.34, "asymmetry": 0.79}, "C2": {"Vzz_1e21_V_per_m2": 3.42, "asymmetry": 0.85}, "O1": {"Vzz_1e21_V_per_m2": -14.2, "asymmetry": 0.64, "isotope": "17O", "quadrupole_coupling_size_MHz": 8.8, "highest_NQR_line_MHz": 2.47}, "O2": {"Vzz_1e21_V_per_m2": 5.35, "asymmetry": 0.3, "isotope": "17O", "quadrupole_coupling_size_MHz": 3.31, "highest_NQR_line_MHz": 0.975}, "F1": {"Vzz_1e21_V_per_m2": 8.33, "asymmetry": 0.25}, "F2": {"Vzz_1e21_V_per_m2": 9.53, "asymmetry": 0.07}}}, "ground_state": {"method": "r²SCAN+rVV10", "program": "dft", "energy_above_hull_meV_per_atom": 142, "magnetic_order": "none"}, "notes_on_the_results": {"notes": ["By Löwdin's projections, N1's p orbital along the axis of Vzz holds 1.59 electrons, and the two across it 1.16 each on average; N2's p orbital along the axis of Vzz holds 1.60 electrons, and the two across it 1.16 each on average. These counts move charge from anions to cations, so they compare only between sites with like neighbours, and to about 0.03 electron. In our tests such counts followed large changes of a gradient, but not always those of about 10%.", "Where the asymmetry is near 1, Vzz's sign and axis say little."]}, "run_times": {"this_property": ["r²SCAN+rVV10 single point with electric field gradients (72 atoms, 81 k-points): 40 s on 16 vCPUs (AMD EPYC).", "r²SCAN+rVV10 single point (72 atoms, 81 k-points): 56 s on 16 vCPUs (AMD EPYC).", "Together these used 26 vCPU-minutes."]}}